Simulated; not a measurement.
{"formula": "Na2Li3IrO6", "space_group": "C2/m", "property": "magnetic ground state among collinear orders", "method": {"name": "r²SCAN", "program": "The DFT code, and the DFT code for spin–orbit coupling, in r²SCAN's locally collinear form", "known_error": "On oxides and halides that come out as metals without a U in our tests, it told rightly whether a magnet has a net moment or is an antiferromagnet in 25 of 44, and gave moments to 32 of 38 that have no magnetic order. Its competing phases and elements may have used any of our builds. Put on one zero, their energies agreed within 0.13 meV per atom in nine of ten, but about one magnetic run in fifty ended in another state."}, "notes": ["The moments are spins alone, and a site's is that within a sphere whose radius is about 0.4 of its atom's shortest bond. That holds only a third to three quarters of a 4d or 5d ion's spin.", "A label such as O1 counts that element's sites, in the structure's order.", "The values with spin–orbit coupling rest on a further run, with no atom moved and the spins started along c. All the others leave it out.", "The polarisation is averaged over about 0.1 eV.", "Without a U, r²SCAN can turn an insulating oxide or halide with moments into a metal.", "The magnetic orders were compared without spin–orbit coupling, which is strong on Ir, and can change which is lowest.", "r²SCAN can give a metal moments that are too large, or that the real one lacks, and can choose the wrong order."], "caution": "Some of these results are doubtful; see the notes after them.", "structure": {"cell": {"a": 5.417, "b": 9.571, "c": 5.056, "beta": 110.89}, "sites": [["Na", "4g", 0, 0.17, 0], ["Li", "2c", 0, 0, 0.5], ["Li", "4h", 0, 0.3513, 0.5], ["Ir", "2b", 0, 0.5, 0], ["O", "4i", 0.2899, 0, 0.2323], ["O", "8j", 0.219, 0.361, 0.2456]], "relaxed_in": "r²SCAN", "starting_structure": "a calculated one from the Alexandria database"}, "values": {"magnetic_order": "ferromagnetic", "kind_of_order_is_decided_in_this_method": true, "net_moment_μB_per_formula_unit": 2.0, "magnetisation_T": 0.19, "site_moments_μB": {"Ir": 0.8, "O1": 0.08, "O2": 0.14}, "spin_polarisation_at_fermi_level_percent": 100, "whole_band_gap_of_the_insulating_spin_eV": 1.07, "with_spin_orbit": {"sizes_of_spin_moments_μB": {"Ir": 0.72}, "net_spin_moment_μB_per_formula_unit": 1.82}, "without_it_on_the_same_k_points": {"sizes_of_spin_moments_μB": {"Ir": 0.81}, "net_spin_moment_μB_per_formula_unit": 2.0}, "list_of_orders": [{"order": "parallel spins", "energy_meV_per_magnetic_atom": 0}, {"order": "spins opposed in none of the Ir–Ir pairs at 5.06 Å, all at 5.42 Å and half at 5.50 Å", "energy_meV_per_magnetic_atom": 11.9}, {"order": "spins opposed in none of the Ir–Ir pairs at 5.06 Å, none at 5.42 Å and all at 5.50 Å", "energy_meV_per_magnetic_atom": 14.2}, {"order": "spins opposed in half of the Ir–Ir pairs at 5.06 Å, none at 5.42 Å and none at 5.50 Å", "energy_meV_per_magnetic_atom": 14.3}, {"order": "spins opposed in all of the Ir–Ir pairs at 5.06 Å, none at 5.42 Å and all at 5.50 Å", "energy_meV_per_magnetic_atom": 25}]}, "ground_state": {"method": "r²SCAN", "program": "The DFT code, and the DFT code for spin–orbit coupling, in r²SCAN's locally collinear form", "energy_above_hull_meV_per_atom": 47}, "notes_on_the_results": {"notes": ["By their coarse meshes of k-points, the list's energies can be several meV off.", "This is the lowest state found from eight collinear starts. The list's distances and energies, per Ir, are from rougher runs with fewer k-points, on the structure relaxed from parallel spins. With the two compared states relaxed and with the full k-points, the best other state lies 11.2 meV per Ir higher. The list leaves out further states, from +26 up.", "It is a half-metal, with its gap in the minority spin.", "The spins' common axis was held where it started, and another may be lower in energy.", "With spin–orbit coupling, Ir's spin density can point many ways within each atom, and r²SCAN has no unique form for that. The run with it takes the locally collinear form, which follows the spin's direction at each point. The gap and Ir's spin can depend strongly on that choice, and on the code. The projected form, which is the DFT code's default and takes only the spin along one axis, tends to give narrower gaps, and the multicollinear form wider ones. None is known to be the most accurate.", "The integral of the spin density's size, whatever its direction, is 1.95 μB per formula unit with the coupling and 2.09 without it."]}}